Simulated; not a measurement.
{"formula": "La3NiIr2Sn3", "space_group": "P-62m", "property": "Bader charges", "method": {"name": "r²SCAN, with Bader's analysis of the density", "program": "our DFT code", "known_error": "In our tests on over 100 crystals, our DFT code's and VASP's mean charges of an element differed by 0.01 e in the median, and by about 0.3 e at most, in perchlorates, where our DFT code's match a calculation with all the electrons."}, "notes": ["A Bader charge is not an oxidation state: in a salt it's usually smaller, and in an alloy it also counts how the atoms share the space.", "Our own script averages the atoms' charges, and gives any maximum of the density on a bond between two like atoms of a non-metal or metalloid to those atoms.", "Electrons between the atoms, as in an electride, count as an atom's unless the density has a maximum there.", "The values leave out spin–orbit coupling."], "structure": {"cell": {"a": 7.545, "c": 4.144}, "sites": [["La", "3f", 0.4177, 0, 0], ["Ni", "1a", 0, 0, 0], ["Ir", "2d", "1/3", "2/3", 0.5], ["Sn", "3g", 0.7583, 0, 0.5]], "relaxed_in": "r²SCAN", "starting_structure": "a calculated one from the Open Quantum Materials Database"}, "values": {"mean_charges_e": {"La": 1.44, "Ni": -0.63, "Ir": -1.56, "Sn": -0.19}, "mean_basin_volumes_Å3": {"La": 20.9, "Ni": 16.7, "Ir": 26.6, "Sn": 23.9}}, "ground_state": {"method": "r²SCAN", "program": "our DFT code", "energy_above_hull_meV_per_atom": 2, "magnetic_order": "none"}, "run_times": {"this_property": ["Our DFT code, r²SCAN single point with Bader charges (9 atoms, 588 k-points): 51 s on 4 vCPUs (AMD EPYC)."]}}